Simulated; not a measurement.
{"material": "amorphous SiO₂/largely crystalline HfO₂ with an oxide layer of 50% Ce and 50% Li", "family": "dipole layers between amorphous silica and largely crystalline hafnia", "design": {"dopant": "Li", "codopant": "Ce", "share": 50}, "added_cations_1e14_per_cm2": {"Ce": 3.63, "Li": 3.63}, "method": "Learned potentials made this structure. NEP89 quenched the two films, and PET-MAD relaxed them, and then, with every mass set to 25 u, melted the middle of the stack at 5000 K, held it at 3200 K for 4.5 ps, cooled it to 1400 K in 9 ps and then to 100 K, and relaxed it. r²SCAN at 500 eV (PAW, Γ point, dipole correction) then relaxed it for up to 12 steps, towards 0.12 eV/Å. Atoms tagged 0 stayed where the potentials put them, and those tagged 2 moved as one body. The undoped stacks' and crystalline oxides' values were calculated beforehand in the DFT code, with the same PAW files. A threshold shift is the vacuum step of a blank, which is the same stack with a layer of HfO₂, less this stack's.", "check_against_measurements": "This method missed its check: for six elements, differences between mean shifts were 0.32 V off, where 0.25 was allowed and predicting no change gives 0.44. That supports a large change's direction, and not its size. The other quantities are unchecked. No measured shift was compared for Ce. No measured shift was compared for Li.", "limits": "There is no silicon channel, gate metal or fixed charge, and the layer was put at the interface by hand. The potentials have no explicit long-range electrostatics. PET-MAD's energies favour large dipoles more than r²SCAN's do, so it probably exaggerates differences between layers. The slab's free faces can set its gap. The melt's height is fixed by an assumed volume for each oxide, which the added thickness mostly repeats.", "note": "This is one small glass. Its step scatters from glass to glass by 0.6 to 1.2 V, depending on the layer, so only the mean of many is a prediction. A state's shares are as the DFT code divides it among the atoms, and another division would give other shares.", "zero_of_the_shifts": "The blank only adds HfO₂ to HfO₂, which should shift nothing, yet its vacuum step lies 0.26 ± 0.05 V from that of the stack with no layer, for an unknown cause. So the zero of these shifts is unsure by about that much, and those from the blank were mostly more negative than the measured ones.", "threshold_shift_of_all_cells_V": {"mean": -0.729, "standard_error": 0.064, "cells": 121, "mean_from_the_stack_with_no_layer": -0.467}, "r2SCAN": {"vacuum_step_hafnia_less_silica_eV": -0.412, "slab_gap_eV": 1.203, "highest_filled_state_shares": {"O": 0.94, "Si": 0.0, "Hf": 0.04, "Ce": 0.01, "Li": 0.0}, "lowest_empty_state_shares": {"O": 0.04, "Si": 0.0, "Hf": 0.0, "Ce": 0.96, "Li": 0.0}, "threshold_shift_V": -0.472, "largest_force_left_eV_per_angstrom": 0.095, "dopants": {"Ce": {"effective_coordination_number": 4.96, "oxygen_bond_angstrom": 2.231, "share_of_its_oxygens_on_Si": 0.42, "share_of_its_oxygens_on_Hf": 0.74}, "Li": {"effective_coordination_number": 2.78, "oxygen_bond_angstrom": 1.907, "share_of_its_oxygens_on_Si": 0.58, "share_of_its_oxygens_on_Hf": 0.58}}, "Si_O_Si_bridges": 41, "oxygens_on_one_Si": 15, "O_O_bonds": 0}, "structure_from_the_learned_potentials": {"cell_angstrom": [10.5, 10.5, 28.0], "elements": "O Si O O O O Si O O O Si O O Si O O Si Si Si O O Si O O O Si Si O Si O O O Si O O Si Si O O Si O Si O Si O O O O Si Si O O Si O O Si O O Si O O O O O O O Si O O O Si O O O Hf O O O O O Hf O O Hf O O Hf O O O Hf O O O Hf O O O Hf O Hf O O O O O O O O O O O Hf O O Hf Hf Hf O O Hf O O Hf Hf Hf Hf Hf Hf Hf O O O Hf Hf Hf O O O O O O Hf O O O O O O O O Ce Li Ce O Li O O Ce Li Ce Li", "tags": "010010001011001101110100101100110100100110001000000100100001011101101111112212221112112212212112212111222112122222112122222121222111111121111212111111111111111111", "positions_angstrom": [[7.891, 5.193, 6.26], [7.794, 1.123, 11.404], [6.822, 0.282, 7.99], [1.609, 0.13, 7.94], [2.21, 1.725, 10.011], [0.536, 1.276, 5.818], [8.693, 3.921, 6.924], [8.406, 7.182, 7.961], [3.848, 9.566, 11.776], [0.491, 7.145, 7.853], [8.766, 4.662, 10.068], [10.296, 0.973, 9.338], [2.058, 3.404, 5.31], [9.74, 7.282, 8.9], [9.327, 6.247, 10.066], [6.602, 8.656, 10.039], [4.563, 2.6, 8.198], [2.577, 8.761, 11.052], [2.779, 4.701, 18.151], [6.667, 5.681, 13.37], [5.439, 8.671, 7.693], [10.264, 10.157, 10.326], [3.94, 5.146, 5.171], [1.858, 6.798, 5.58], [7.067, 4.711, 10.282], [4.308, 0.776, 5.87], [6.85, 8.714, 16.162], [1.302, 9.831, 10.896], [6.03, 9.64, 8.843], [7.02, 7.79, 5.787], [5.893, 8.13, 12.395], [4.956, 1.948, 13.475], [7.302, 1.797, 8.256], [9.829, 8.77, 9.581], [4.41, 7.724, 5.425], [0.564, 7.515, 6.257], [5.607, 9.409, 11.312], [9.622, 7.086, 5.629], [4.414, 2.258, 5.121], [5.43, 4.448, 10.308], [7.712, 2.348, 12.462], [1.221, 1.483, 8.742], [6.127, 2.892, 8.296], [3.434, 6.524, 5.907], [5.987, 8.682, 17.542], [3.928, 3.719, 7.244], [5.436, 10.142, 5.512], [4.317, 1.161, 7.461], [8.194, 6.815, 6.381], [3.628, 3.622, 5.655], [8.135, 2.38, 6.972], [1.964, 7.61, 11.993], [0.884, 2.815, 6.239], [3.536, 6.479, 7.517], [7.73, 1.699, 9.847], [1.424, 10.497, 6.318], [8.848, 4.271, 8.485], [2.868, 0.084, 5.582], [5.616, 8.594, 6.076], [2.504, 5.573, 10.028], [0.703, 9.109, 6.0], [6.573, 0.12, 11.869], [4.976, 4.329, 11.859], [5.044, 10.374, 9.892], [10.112, 3.799, 6.151], [4.413, 3.193, 9.765], [3.476, 6.497, 9.149], [1.507, 2.741, 7.755], [7.392, 3.007, 15.123], [9.177, 0.16, 11.443], [5.814, 7.049, 13.645], [3.226, 8.041, 9.707], [1.85, 1.876, 16.536], [1.83, 8.501, 14.903], [10.057, 0.686, 21.35], [8.31, 10.069, 21.063], [6.784, 10.098, 15.326], [6.558, 9.747, 22.874], [8.308, 7.346, 20.871], [8.305, 2.096, 20.863], [2.751, 6.77, 15.608], [1.206, 10.004, 17.583], [7.913, 5.73, 17.085], [4.807, 8.6, 22.452], [9.937, 5.967, 19.212], [2.408, 3.483, 12.628], [1.306, 8.602, 22.455], [1.306, 4.823, 21.065], [6.569, 0.932, 19.282], [4.806, 10.07, 21.06], [8.306, 3.347, 22.449], [1.575, 3.713, 18.639], [8.308, 4.821, 21.063], [5.019, 4.203, 15.014], [8.401, 7.019, 18.581], [3.058, 2.055, 22.819], [3.062, 7.306, 22.828], [3.233, 8.713, 18.959], [6.557, 5.935, 21.354], [3.176, 1.148, 19.164], [8.2, 2.143, 18.78], [4.99, 5.911, 9.63], [4.805, 4.822, 21.064], [6.554, 7.307, 22.822], [6.556, 2.055, 22.817], [10.174, 0.34, 15.603], [1.801, 5.661, 14.144], [4.803, 7.347, 20.868], [9.868, 8.572, 18.853], [4.805, 2.096, 20.863], [10.053, 2.054, 22.822], [1.306, 10.071, 21.062], [3.056, 0.686, 21.348], [1.304, 7.349, 20.873], [3.822, 10.257, 15.63], [9.109, 2.167, 15.722], [8.308, 8.599, 22.454], [1.415, 1.714, 18.517], [3.056, 9.748, 22.875], [1.303, 2.098, 20.865], [4.805, 3.347, 22.449], [10.058, 9.746, 22.878], [10.054, 7.304, 22.831], [1.403, 8.027, 18.784], [10.056, 5.937, 21.357], [1.85, 10.397, 15.511], [1.305, 3.349, 22.451], [6.559, 0.684, 21.347], [3.056, 5.937, 21.356], [5.302, 0.878, 15.193], [5.225, 1.924, 16.796], [1.42, 7.145, 17.095], [6.726, 3.431, 18.548], [9.63, 9.988, 17.424], [4.762, 7.531, 18.623], [6.253, 3.676, 13.504], [6.556, 4.495, 22.877], [6.501, 6.422, 19.215], [2.409, 4.855, 16.55], [10.051, 0.944, 19.133], [2.914, 6.038, 19.134], [10.056, 4.494, 22.879], [4.994, 2.121, 18.725], [3.055, 4.495, 22.879], [4.395, 6.557, 16.903], [8.206, 0.898, 17.21], [8.375, 8.455, 16.78], [4.208, 6.734, 13.871], [9.527, 3.075, 17.434], [4.209, 3.959, 18.272], [10.372, 3.1, 14.486], [6.137, 4.733, 16.754], [6.83, 6.808, 9.916], [3.207, 1.603, 11.912], [6.416, 7.576, 15.079], [9.542, 3.153, 12.677], [9.61, 3.879, 11.093], [2.139, 1.145, 13.844], [2.868, 5.582, 12.23], [10.436, 4.634, 18.022], [1.935, 3.324, 14.841], [0.93, 7.792, 13.506]]}, "structure_after_r2SCAN": {"cell_angstrom": [10.5, 10.5, 28.0], "elements": "O Si O O O O Si O O O Si O O Si O O Si Si Si O O Si O O O Si Si O Si O O O Si O O Si Si O O Si O Si O Si O O O O Si Si O O Si O O Si O O Si O O O O O O O Si O O O Si O O O Hf O O O O O Hf O O Hf O O Hf O O O Hf O O O Hf O O O Hf O Hf O O O O O O O O O O O Hf O O Hf Hf Hf O O Hf O O Hf Hf Hf Hf Hf Hf Hf O O O Hf Hf Hf O O O O O O Hf O O O O O O O O Ce Li Ce O Li O O Ce Li Ce Li", "tags": "010010001011001101110100101100110100100110001000000100100001011101101111112212221112112212212112212111222112122222112122222121222111111121111212111111111111111111", "positions_angstrom": [[7.891, 5.193, 6.26], [7.778, 1.064, 11.399], [6.822, 0.282, 7.99], [1.609, 0.13, 7.94], [2.233, 1.744, 9.959], [0.536, 1.276, 5.818], [8.693, 3.921, 6.924], [8.406, 7.182, 7.961], [3.827, 9.478, 11.77], [0.491, 7.145, 7.853], [8.752, 4.671, 10.056], [10.299, 0.978, 9.345], [2.058, 3.404, 5.31], [9.74, 7.282, 8.9], [9.327, 6.25, 10.067], [6.628, 8.656, 10.009], [4.563, 2.6, 8.198], [2.543, 8.706, 11.032], [2.655, 4.629, 17.873], [6.609, 5.606, 13.293], [5.439, 8.671, 7.693], [10.272, 10.151, 10.32], [3.94, 5.146, 5.171], [1.858, 6.798, 5.58], [7.056, 4.729, 10.254], [4.308, 0.776, 5.87], [6.708, 8.663, 15.963], [1.327, 9.848, 10.869], [6.03, 9.64, 8.843], [7.02, 7.79, 5.787], [5.876, 8.04, 12.294], [4.861, 1.855, 13.303], [7.302, 1.797, 8.256], [9.839, 8.77, 9.571], [4.41, 7.724, 5.425], [0.564, 7.515, 6.257], [5.597, 9.352, 11.279], [9.622, 7.086, 5.629], [4.414, 2.258, 5.121], [5.417, 4.453, 10.269], [7.702, 2.274, 12.471], [1.221, 1.483, 8.742], [6.127, 2.892, 8.296], [3.434, 6.524, 5.907], [5.83, 8.707, 17.325], [3.928, 3.719, 7.244], [5.436, 10.142, 5.512], [4.317, 1.161, 7.461], [8.194, 6.815, 6.381], [3.628, 3.622, 5.655], [8.135, 2.38, 6.972], [1.857, 7.52, 11.856], [0.884, 2.815, 6.239], [3.536, 6.479, 7.517], [7.71, 1.676, 9.854], [1.424, 10.497, 6.318], [8.848, 4.271, 8.485], [2.868, 0.084, 5.582], [5.616, 8.594, 6.076], [2.452, 5.527, 9.897], [0.703, 9.109, 6.0], [6.557, 0.058, 11.858], [4.934, 4.349, 11.799], [5.011, 10.338, 9.89], [10.112, 3.799, 6.151], [4.4, 3.192, 9.748], [3.462, 6.489, 9.119], [1.507, 2.741, 7.755], [7.274, 3.091, 15.044], [9.171, 0.127, 11.431], [5.72, 6.95, 13.518], [3.221, 8.021, 9.686], [1.744, 1.765, 16.263], [1.57, 8.388, 14.605], [9.9, 0.59, 21.034], [8.152, 9.973, 20.747], [6.657, 9.988, 15.042], [6.4, 9.651, 22.559], [8.151, 7.25, 20.555], [8.148, 2.0, 20.548], [2.601, 6.749, 15.369], [1.06, 9.906, 17.288], [7.897, 5.666, 16.821], [4.649, 8.504, 22.136], [9.827, 5.898, 18.913], [2.408, 3.388, 12.512], [1.149, 8.506, 22.14], [1.148, 4.727, 20.75], [6.411, 0.86, 18.964], [4.649, 9.974, 20.744], [8.149, 3.251, 22.134], [1.44, 3.642, 18.312], [8.15, 4.725, 20.748], [4.838, 4.15, 14.84], [8.291, 6.962, 18.32], [2.901, 1.959, 22.503], [2.904, 7.21, 22.512], [3.054, 8.66, 18.697], [6.4, 5.839, 21.038], [3.008, 1.085, 18.854], [8.04, 2.056, 18.482], [4.966, 5.918, 9.614], [4.647, 4.726, 20.748], [6.396, 7.211, 22.507], [6.398, 1.959, 22.501], [10.03, 0.267, 15.322], [1.65, 5.614, 13.909], [4.646, 7.251, 20.552], [9.728, 8.512, 18.591], [4.647, 2.0, 20.548], [9.896, 1.958, 22.506], [1.149, 9.975, 20.747], [2.899, 0.59, 21.032], [1.146, 7.253, 20.557], [3.637, 9.984, 15.324], [8.965, 2.105, 15.466], [8.151, 8.503, 22.138], [1.244, 1.65, 18.242], [2.898, 9.652, 22.56], [1.146, 2.002, 20.55], [4.648, 3.251, 22.133], [9.901, 9.65, 22.563], [9.897, 7.208, 22.516], [1.238, 7.943, 18.513], [9.899, 5.841, 21.041], [1.657, 10.253, 15.247], [1.148, 3.253, 22.136], [6.401, 0.588, 21.032], [2.898, 5.841, 21.04], [5.088, 0.651, 14.943], [4.955, 1.712, 16.502], [1.255, 7.069, 16.817], [6.572, 3.333, 18.19], [9.487, 9.924, 17.149], [4.601, 7.524, 18.369], [6.133, 3.621, 13.437], [6.398, 4.399, 22.561], [6.345, 6.333, 18.849], [2.314, 4.818, 16.274], [9.883, 0.838, 18.829], [2.762, 5.964, 18.84], [9.899, 4.398, 22.564], [4.83, 2.041, 18.42], [2.897, 4.399, 22.563], [4.237, 6.569, 16.65], [8.046, 0.821, 16.901], [8.223, 8.396, 16.551], [4.103, 6.676, 13.661], [9.448, 2.955, 17.174], [4.089, 3.902, 17.979], [10.29, 3.059, 14.313], [6.031, 4.813, 16.567], [6.823, 6.806, 9.876], [3.172, 1.458, 11.826], [6.266, 7.455, 14.974], [9.452, 3.146, 12.608], [9.61, 3.862, 11.046], [2.026, 1.03, 13.612], [2.783, 5.475, 12.07], [10.269, 4.595, 17.667], [1.858, 3.245, 14.678], [0.706, 7.39, 13.328]]}, "run_times": ["melt and quench of 2 cells with the learned potential PET-MAD, 64 runs (162 atoms): 2,129 to 5,358 s each on 4 vCPUs (AMD EPYC, Intel Xeon).", "r²SCAN relaxation, 128 runs (162 atoms): 332 to 5,263 s each on 16 vCPUs (AMD EPYC, Intel Xeon).", "HSE06 single point, 4 runs (162 atoms): 456 to 1,578 s each on 16 vCPUs (AMD EPYC, Intel Xeon)."]}